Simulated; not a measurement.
{"formula": "La2MgAg3", "space_group": "P-3m1", "property": "orbital make-up of the electronic states", "method": {"name": "r²SCAN, with Löwdin's projections of the states", "program": "our DFT code", "known_error": "In our tests on 61 crystals, our DFT code and VASP agreed within 0.05 eV on a centre and 1 point on a share nine times in ten, but another choice of orbitals often changes a share by 10 to 60% of itself, and typically moves a centre by 0.1 eV, or by 0.3 for an early metal's d and 0.7 for a metal's p."}, "notes": ["Our DFT code projects the states on free atoms' orbitals, made orthogonal by Löwdin's method, and our own script averages over energy, so counts and shares are approximate.", "A shell's centre is the mean energy of the middle 80% of its filled states, over all its element's atoms, and its marks are the means around their 10% and 90% points. Its count includes its share of the bonds, so a formally empty shell has one too.", "Energies are from the Fermi level, and states are counted down to −12 eV, or −17 for La 5d. A shell may have gaps between its marks, so its centre is a mean and needn't be a level. Weight in a distant band can pull a mark far out, and the centre too.", "Densities of states are of both spins, and are converged to about 5%, except beside narrow peaks and in dips. Those at the Fermi level are averaged over about 0.1 eV, so beside a steep edge they take in its tail.", "The rest of the states lies in shells that aren't named, such as most elements' outer s, or in no orbital, as between the atoms. Most metals' empty p shells aren't projected on, so their neighbours' counts and shares take in part of that weight.", "The d shell of La is wide enough to take in part of the neighbours' states, so its weight in the filled states and at the Fermi level can be too high.", "The f shell of La is empty in the free atom, so its count is mixed in from other states, and its weight in the filled states and at the Fermi level depends much on the projection."], "values": {"filled_shells": {"La 5d": {"electrons_per_atom": 2.5, "centre_eV": -1.79, "lower_mark_eV": -5.2, "upper_mark_eV": -0.2}, "La 4f": {"electrons_per_atom": 0.1, "centre_eV": -1.92, "lower_mark_eV": -5.2, "upper_mark_eV": -0.1}, "Ag 4d": {"electrons_per_atom": 9.7, "centre_eV": -5.06, "lower_mark_eV": -5.5, "upper_mark_eV": -4.6}}, "states_at_the_fermi_level_per_eV_per_atom": 0.76, "mean_states_per_eV_per_atom_in_ranges_from_the_fermi_level": {"−1.5 to 0 eV": 0.49, "−0.3 to 0 eV": 0.75, "0 to 0.3 eV": 0.78, "0 to 1.5 eV": 0.8}, "shares_at_the_fermi_level_percent": {"La 5d": 59, "La 4f": 5, "Ag 4d": 4, "the rest": 32}, "states_at_the_fermi_level_per_eV_per_atom_of_its_element": {"La 5d": 1.35, "La 4f": 0.12, "Ag 4d": 0.062}}, "structure": {"cell": {"a": 5.236, "c": 12.664}, "sites": [["La", "1a", 0, 0, 0], ["La", "1b", 0, 0, 0.5], ["La", "2d", "1/3", "2/3", 0.1814], ["Mg", "2d", "1/3", "2/3", 0.6611], ["Ag", "2c", 0, 0, 0.2526], ["Ag", "2d", "1/3", "2/3", 0.4304], ["Ag", "2d", "1/3", "2/3", 0.8948]], "relaxed_in": "r²SCAN", "starting_structure": "a calculated one from the Alexandria database"}, "ground_state": {"method": "r²SCAN", "program": "our DFT code", "energy_above_hull_meV_per_atom": 42, "magnetic_order": "none"}, "notes_on_the_results": {"notes": ["Within 1.5 eV of the Fermi level the density of states, per eV and atom and averaged over about 0.1 eV, is highest (1.62) at the upper end of that range. Within 1.5 eV of the Fermi level it is lowest (0.23) at −1.35 eV."]}, "run_times": {"this_property": ["Our DFT code, r²SCAN single point with density of states (12 atoms, 192 k-points, 1,350-point k-mesh for the density of states): 31 s on 16 vCPUs (AMD EPYC)."]}}